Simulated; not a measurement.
{"formula": "Ba3Al2MoO8", "space_group": "P-3m1", "property": "a calculation that gave no result", "of": {"calculation": "magnetocrystalline anisotropy", "settings": {"functional": "r2SCAN", "self-consistent": false}}, "method": {"name": "magnetocrystalline anisotropy, for the crystal as relaxed in r²SCAN+U (U = 2.7 eV on Mo)", "program": "dft"}, "notes": ["The remaining notes are on the crystal's structure and ground state.", "The gap in r²SCAN+U may be too narrow, but a U on Mo or W can also open a gap in a crystal that is really a metal.", "r²SCAN+U can choose the wrong magnetic order, or give one to a crystal that really has none."], "structure": {"cell": {"a": 5.675, "c": 7.39}, "sites": [["Ba", "1a", 0, 0, 0], ["Ba", "2d", "1/3", "2/3", 0.323], ["Al", "2d", "1/3", "2/3", 0.7649], ["Mo", "1b", 0, 0, 0.5], ["O", "2d", "1/3", "2/3", 0.9946], ["O", "6i", 0.1665, 0.8335, 0.668]], "relaxed_in": "r²SCAN+U (U = 2.7 eV on Mo)", "starting_structure": "a calculated one from the Alexandria database"}, "ground_state": {"method": "r²SCAN+U", "program": "dft", "energy_above_hull_meV_per_atom": 81, "magnetic_order": "antiferromagnetic"}, "notes_on_the_results": {"notes": ["The anisotropy is not settled, since second variation couldn't be solved, and self-consistent runs alone aren't made for an order of so low a symmetry. The finest k-mesh has 45 points, with a smearing of 0.05 eV."]}, "run_times": {"this_calculation": ["r²SCAN single point with force-theorem magnetic anisotropy, stopped by an error (28 atoms, 36 k-points, spin-polarised): 49 s on 16 vCPUs (AMD EPYC).", "r²SCAN single point, 2 runs (28 atoms, spin-polarised): 18 s (45 k-points) and 19 s (36 k-points) on 16 vCPUs (AMD EPYC).", "pymatgen, Ewald sums of magnetic dipoles: 1 s on 4 vCPUs (Intel Xeon).", "Together these used 23 vCPU-minutes."]}}